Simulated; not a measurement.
{"formula": "Mg2AuGa2", "space_group": "C2/m", "property": "Bader charges", "method": {"name": "r²SCAN, with Bader's analysis of the density", "program": "our DFT code", "known_error": "In our tests on over 100 crystals, our DFT code's and VASP's mean charges of an element differed by 0.01 e in the median, and by about 0.3 e at most, in perchlorates, where our DFT code's match a calculation with all the electrons."}, "notes": ["Sites are numbered by element in the order of the structure's list, and are given only where an element's atoms differ by 0.05 e or more.", "A Bader charge is not an oxidation state: in a salt it's usually smaller, and in an alloy it also counts how the atoms share the space.", "Our own script averages the atoms' charges, and gives any maximum of the density on a bond between two like atoms of a non-metal or metalloid to those atoms.", "Electrons between the atoms, as in an electride, count as an atom's unless the density has a maximum there.", "The values leave out spin–orbit coupling."], "structure": {"cell": {"a": 12.749, "b": 3.643, "c": 8.478, "beta": 109.28}, "sites": [["Mg", "4i", 0.1446, 0, 0.4899], ["Mg", "4i", 0.1449, 0, 0.9064], ["Au", "4i", 0.2422, 0, 0.2437], ["Ga", "4i", 0.42, 0, 0.8457], ["Ga", "4i", 0.4593, 0, 0.3445]], "relaxed_in": "r²SCAN", "starting_structure": "a calculated one from the Alexandria database"}, "values": {"mean_charges_e": {"Mg": 1.57, "Au": -2.13, "Ga": -0.5}, "charges_of_unlike_sites_e": {"Ga1": -0.07, "Ga2": -0.93}, "mean_basin_volumes_Å3": {"Mg": 6.7, "Au": 33.9, "Ga": 22.8}}, "ground_state": {"method": "r²SCAN", "program": "our DFT code", "energy_above_hull_meV_per_atom": 22, "magnetic_order": "none"}, "run_times": {"this_property": ["Our DFT code, r²SCAN single point with Bader charges (10 atoms, 480 k-points): 12 s on 16 vCPUs (AMD EPYC)."]}}